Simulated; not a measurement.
{"formula": "CaAu12In6", "space_group": "R-3", "property": "plasma frequency and Fermi velocity", "method": {"name": "r²SCAN", "program": "The DFT code and BoltzTraP2 26.3.1", "known_error": "In our tests on 28 metals, its plasma frequencies missed the measured ones by 13% in the median and were mostly too high, most of all in the magnets Fe and FeSn, at 1.7 and 2.6 times the measured."}, "notes": ["BoltzTraP2 interpolated the bands from 6001 irreducible k-points. The sums over the Fermi surface are at 300 K, without spin–orbit coupling. The plasma frequency is Drude's, unscreened. All electrons are taken to have one mean free path λ, which isn't calculated. Correlations that make electrons heavier are left out."], "structure": {"cell": {"a": 12.588, "c": 8.496}, "sites": [["Ca", "3a", 0, 0, 0], ["Au", "18f", 0.0074, 0.1438, 0.3651], ["Au", "18f", 0.0675, 0.4882, 0.7229], ["In", "18f", -0.0049, 0.7535, 0.2666]], "relaxed_in": "r²SCAN", "starting_structure": "a calculated one from the Alexandria database"}, "values": {"plasma_frequency_eV": 4.77, "rms_fermi_velocity_1e5_m_per_s": 7.52, "resistivity_times_mean_free_path_1e-16_ohm_m2": 17.3, "lowest_plasma_frequency_eV": 4.45, "highest_plasma_frequency_eV": 5.34, "resistivity_times_mean_free_path_along_best_axis_1e-16_ohm_m2": 14.5, "resistivity_times_mean_free_path_along_worst_axis_1e-16_ohm_m2": 19.2}, "ground_state": {"method": "r²SCAN", "program": "dft", "energy_above_hull_meV_per_atom": 58, "magnetic_order": "none"}, "notes_on_the_results": {"notes": ["The plasma frequency is 4.45 eV in the ab plane and 5.34 along c, with a root mean square of 4.77. On their own k-mesh, these sums have 0.32 states per eV and atom at the Fermi level.", "The resistivity times λ is 19.2 × 10⁻¹⁶ Ω m² in the ab plane and 14.5 along c, with a harmonic mean of 17.3."]}, "run_times": {"this_property": ["r²SCAN single point with band energies, 22 runs (19 atoms, 5×5×5 k-mesh): from 25 s (bands at 40 k-points) to 3.0 min (bands at 667 k-points) on 16 vCPUs, summing to 35 min.", "BoltzTraP2, band interpolation and Boltzmann transport, 5 runs (19 atoms, 6 bands): from 4 s (40 irreducible k-points) to 21 s (1,930 irreducible k-points) on 4 vCPUs (AMD EPYC), summing to 51 s.", "BoltzTraP2, band interpolation and Boltzmann transport (19 atoms, 6 bands, 6,001 irreducible k-points): 91 s on 32 vCPUs (AMD EPYC).", "Together these used 10 vCPU-hours."]}}